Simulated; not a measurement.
{"formula": "Mg4IrPd2", "space_group": "R-3m", "property": "Mössbauer parameters", "of": {"nucleus": "193Ir"}, "method": {"name": "r²SCAN", "program": "dft", "known_error": "These runs use's own PAW data, which differ from the ground state's."}, "notes": ["Spin–orbit coupling is left out, which can move the gradients at and beside Ir. In our tests it moved some heavy elements' by next to nothing, and Bi's in Bi₂Se₃ by over half."], "values": {"sites": {"Ir": {"isomer_shift_mm_per_s": -0.08, "quadrupole_splitting_mm_per_s": -0.29, "Vzz_1e21_V_per_m2": -1.87, "asymmetry": 0, "Vzz_axis": "along c (towards a neighbouring Mg)"}}}, "structure": {"cell": {"a": 4.462, "c": 21.124}, "sites": [["Mg", "6c", 0, 0, 0.1262], ["Mg", "6c", 0, 0, 0.3783], ["Ir", "3a", 0, 0, 0], ["Pd", "6c", 0, 0, 0.2533]], "relaxed_in": "r²SCAN", "starting_structure": "a calculated one from the Alexandria database"}, "ground_state": {"method": "r²SCAN", "program": "dft", "energy_above_hull_meV_per_atom": 96, "magnetic_order": "none"}, "notes_on_the_results": {"notes": ["The parameters are for atoms at rest. Velocities are for the γ ray of 73 keV. The splitting has the sign of eQVzz, for the ground level's tabulated quadrupole moment Q of +751 mb (Stone, IAEA, INDC(NDS)-0833, 2021).", "By Löwdin's projections in the DFT code, Ir's d orbitals hold 8.73 electrons, and dxy + dx²−y² − (dxz + dyz)/2 − dz² is +0.05, with z along the axis of Vzz. These counts move charge from anions to cations, so they compare only between sites with like neighbours, and to about 0.03 electron. A positive imbalance makes Vzz more positive, but uneven p orbitals, which aren't counted, often outweigh it.", "The isomer shift is against Ir metal, from the density at the nucleus by a straight line that is fitted to the measured shifts of 7 sites. So few sites make the known error itself unsure, and five of them are complex ions, which we calculated in salts of our own choice."]}, "run_times": {"this_property": ["r²SCAN single point with electric field gradients (7 atoms, 4,000 k-points): 2.3 min on 4 vCPUs (Intel Xeon).", "r²SCAN single point with electric field gradients on a coarser k-mesh as a check (7 atoms, 1,568 k-points): 46 s on 4 vCPUs (Intel Xeon).", "r²SCAN single point (7 atoms, 864 k-points): 21 s on 4 vCPUs (Intel Xeon).", "Together these used 14 vCPU-minutes."]}}